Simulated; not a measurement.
{"case": "Sb in place of Ge at the interface of GeO₂ on Ge(111)", "method": "The results below are calculated by density functional theory, and not measured. Each follows the name of its functional. The learned potential PET-MAD relaxed 280 starting structures. From its lowest, undistorted sites and displacements of the best, r²SCAN in our DFT code (PAW, 500 eV, Gaussian smearing of 0.1 eV) relaxed 39 to 0.02 eV/Å on a shifted 3×3 k-mesh, and gave the listed sites' values on 6×6. The slab has a dipole correction. Its two ends are held, at the distance that PET-MAD's relaxation or else the clean cell gave, unless r²SCAN's stress across it was over 0.3 GPa and so reset that. HSE06, also in our DFT code, ran on the whole cell at r²SCAN's structures. Its value is its difference from r²SCAN on 2×2, added to r²SCAN's. Taking that on 2×2 with another shift instead moves the energies and shifts that are given by up to 0.01 eV. But in this hexagonal cell that mesh is only the first one turned by 60°, so it's a weak check. A site has spin only where a moment is given, but HSE06 also allows it on the others that have no wide gap. Nothing has spin–orbit coupling.", "check_against_measurements": "This method failed its check against measurements: at Si/SiO₂, r²SCAN missed six segregation energies from silicon's interior by 0.46 eV (root mean square), binding all five donors and acceptors 0.4 to 0.5 eV too weakly, and HSE06 did no better. Four energies that involve the oxide's interior put the dopant 2.5 to 4.6 eV too high there, and five potential steps missed measured changes in the band offset, mostly at unknown densities of dopant, by 1.06 eV, against 0.64 eV for guessing no change. No measurement tested the offsets themselves, which site is lowest, or any interface but SiO₂ on Si and on SiC.", "numerical_checks": "In 13 cases at insulators, r²SCAN single points in VASP came within 0.06 eV of our DFT code's for one segregation energy each and any shift, and a finer k-mesh moved those by up to 0.03 eV. A longer search found one lower site for that energy, of N by 0.18 eV, and a form of Se in Si that only a dense sheet can take.", "limits": "This is one ordered interface at 0 K, with one dopant atom in each cell. It has no steps, dislocations, vacancies, clusters or second phases, which can dominate a real sample, and nothing tests whether so much of the dopant would dissolve.", "interface": "Calculated figures here are r²SCAN's, unless another method is named. The slab has 31 Å of Ge(111), at r²SCAN's lattice constant (a = 5.676 Å), under 16 Å of GeO₂. The oxide is one small network of GeO₄ tetrahedra, of about 3.8 g/cm³ on average, which stands in for the glass but repeats with the cell. The middle of its widest cage is about 2.7 Å from the nearest atom. No bond dangles, and hydrogen closes both outer faces. The cell has four Ge atoms that bond both to O and to the semiconductor, with which they are counted. They lie in one plane, and each has one O neighbour. It is from 96 networks that were annealed by switching bonds under a model of springs. Of the denser ones, the learned potential PET-MAD picked and annealed four of low energy, and r²SCAN's energies chose among those. A real interface has many local structures, and this is only one. It was relaxed in r²SCAN with its top free, and its outer atoms at both ends are held from then on. Two dozen coolings of 3 ps with PET-MAD, which began at 700 to 1900 K, all returned to it.", "definitions": "The segregation energy is that of the cell with Sb on the lowest site found at the interface, less that with it on the lowest found in one side's interior, both in place of Ge. It is negative where the dopant prefers the interface, which reaches from about 4.4 Å under the boundary to 4.0 Å over it. The boundary is the height at which Ge, below, meets GeO₂. The energies in sites count from that lowest site at the interface. Every cell is neutral and has one dopant, so in an interior too the dopants form a sheet. Its carriers can pass to the other side, 1 to 2 nm away, so that reference isn't a bulk crystal's at a set Fermi level. The shift, or potential step, is the rise that the dopant gives to the bands of GeO₂ against those of Ge, from the electrostatic potential at each side's deep atoms. Sb was also tried in place of O or as an interstitial, with DFT only where the potential put that near the lowest. Sites that replace different atoms are compared at the chemical potentials that the crystals Ge and GeO₂ set, which is the oxygen-poor limit, with silica or germania in the quartz form.", "warnings": ["There is no value at a lower density, so how far the results are from a lone dopant's is untested.", "Some of these results are doubtful; see the notes after them."], "dopant_density_in_1e14_per_cm2": 1.79, "segregation_energy_eV": {"from the interior of Ge": {"r2SCAN": -0.1, "HSE06": -0.08}, "from the interior of GeO₂": {"r2SCAN": null, "HSE06": null}}, "potential_step_eV": {"r2SCAN": -0.46, "HSE06": -0.44}, "lowest_site_at_the_interface": {"relaxed_in": "r2SCAN", "place": "the third atomic layer of Ge", "sort": "in place of Ge", "height_over_the_boundary_A": -3.9, "neighbours": "4 Ge at 2.65 to 2.75 Å", "replaces_atom": 12}, "partition_energy_eV": {"inside GeO₂ less inside Ge": {"r2SCAN": null, "HSE06": null}}, "over_all_sorts_of_site_in_r2SCAN": {"lowest_sort": {"at the interface": "in place of O", "inside Ge": "in place of Ge"}, "segregation_energy_eV": {"from the interior of Ge": -0.38}, "potential_step_eV": -0.21}, "sites": [{"relaxed_in": "r2SCAN", "place": "the interior of Ge", "sort": "in place of Ge", "height_over_the_boundary_A": -14.7, "neighbours": "4 Ge at 2.63 to 2.65 Å", "replaces_atom": 38, "counts_as_the_interface": false, "energy_eV": {"r2SCAN": 0.1, "HSE06": 0.08}}, {"relaxed_in": "r2SCAN", "place": "the sixth atomic layer of Ge", "sort": "in place of Ge", "height_over_the_boundary_A": -8.1, "neighbours": "4 Ge at 2.64 to 2.66 Å", "replaces_atom": 23, "counts_as_the_interface": false, "energy_eV": {"r2SCAN": 0.09}, "raises_the_upper_ends_levels_against_the_lowers_by_eV": {"r2SCAN": -0.25}}, {"relaxed_in": "r2SCAN", "place": "the third atomic layer of Ge", "sort": "in place of Ge", "height_over_the_boundary_A": -4.0, "neighbours": "4 Ge at 2.64 to 2.67 Å", "replaces_atom": 11, "counts_as_the_interface": true, "energy_eV": {"r2SCAN": 0.11, "HSE06": 0.1}, "potential_step_eV": {"r2SCAN": -0.5, "HSE06": -0.48}}, {"relaxed_in": "r2SCAN", "place": "the third atomic layer of Ge", "sort": "in place of Ge", "height_over_the_boundary_A": -3.9, "neighbours": "4 Ge at 2.65 to 2.75 Å", "replaces_atom": 12, "counts_as_the_interface": true, "energy_eV": {"r2SCAN": 0.0, "HSE06": 0.0}, "potential_step_eV": {"r2SCAN": -0.46, "HSE06": -0.44}}, {"relaxed_in": "r2SCAN", "place": "the second atomic layer of Ge", "sort": "in place of Ge", "height_over_the_boundary_A": -1.4, "neighbours": "4 Ge at 2.61 to 2.74 Å", "replaces_atom": 8, "counts_as_the_interface": true, "energy_eV": {"r2SCAN": 0.14}, "potential_step_eV": {"r2SCAN": -0.72}}, {"relaxed_in": "r2SCAN", "place": "the first atomic layer of Ge", "sort": "in place of Ge", "height_over_the_boundary_A": -0.4, "neighbours": "1 O at 2.02 Å and 3 Ge at 2.64 to 2.80 Å", "replaces_atom": 2, "moved_off_that_site_A": 0.6, "largest_move_of_another_atom_A": 0.7, "moment_muB": {"r2SCAN": 1.0}, "counts_as_the_interface": true, "energy_eV": {"r2SCAN": 0.19}, "potential_step_eV": {"r2SCAN": 0.11}}, {"relaxed_in": "r2SCAN", "place": "the interface", "sort": "in place of O", "height_over_the_boundary_A": 1.5, "neighbours": "2 Ge at 2.59 to 2.62 Å", "replaces_atom": 138, "moved_off_that_site_A": 1.1, "largest_move_of_another_atom_A": 0.6, "moment_muB": {"r2SCAN": 1.0}, "counts_as_the_interface": true, "energy_eV": {"r2SCAN": -0.24}, "potential_step_eV": {"r2SCAN": -0.19}}, {"relaxed_in": "r2SCAN", "place": "the interface", "sort": "in place of O", "height_over_the_boundary_A": 1.5, "neighbours": "2 Ge at 2.59 to 2.62 Å", "replaces_atom": 108, "moved_off_that_site_A": 1.1, "largest_move_of_another_atom_A": 0.7, "moment_muB": {"r2SCAN": 1.0}, "counts_as_the_interface": true, "energy_eV": {"r2SCAN": -0.29, "HSE06": -0.2}, "potential_step_eV": {"r2SCAN": -0.21, "HSE06": -0.23}}, {"relaxed_in": "r2SCAN", "place": "the interior of GeO₂", "sort": "in place of Ge", "height_over_the_boundary_A": 6.6, "neighbours": "4 O at 1.92 to 2.02 Å", "replaces_atom": 90, "moved_off_that_site_A": 0.4, "largest_move_of_another_atom_A": 0.8, "moment_muB": {"r2SCAN": 1.0}, "counts_as_the_interface": false, "energy_eV": {"r2SCAN": 1.07, "HSE06": 1.33}, "raises_the_upper_ends_levels_against_the_lowers_by_eV": {"r2SCAN": 0.48}}, {"relaxed_in": "r2SCAN", "place": "the interior of GeO₂", "sort": "in place of Ge", "height_over_the_boundary_A": 6.9, "neighbours": "4 O at 1.93 to 2.05 Å", "replaces_atom": 97, "moment_muB": {"r2SCAN": 1.0}, "counts_as_the_interface": false, "energy_eV": {"r2SCAN": 1.29}, "raises_the_upper_ends_levels_against_the_lowers_by_eV": {"r2SCAN": -0.12}}, {"relaxed_in": "r2SCAN", "place": "the interior of GeO₂", "sort": "in place of O", "height_over_the_boundary_A": 7.8, "neighbours": "2 Ge at 2.56 to 2.58 Å", "replaces_atom": 122, "moved_off_that_site_A": 1.1, "largest_move_of_another_atom_A": 0.7, "moment_muB": {"r2SCAN": 1.0}, "counts_as_the_interface": false, "energy_eV": {"r2SCAN": 0.33}, "raises_the_upper_ends_levels_against_the_lowers_by_eV": {"r2SCAN": -0.73}}], "change_in_an_electrons_potential_energy": {"about": "In r²SCAN, with the dopant on that lowest site: the median over the other atoms in slices of 4 Å, against the deep atoms of Ge.", "height_over_the_boundary_A": [-31, -26, -22, -18, -14, -10, -6, -1, 2, 6, 10, 14], "eV": [0.01, 0.01, 0.0, -0.02, -0.06, -0.15, -0.39, -0.44, -0.45, -0.46, -0.46, -0.46]}, "why_null": ["For r²SCAN's segregation energy from GeO₂, HSE06's segregation energy from GeO₂, r²SCAN's partition energy and HSE06's partition energy: such values for the interior of SiO₂ missed measurements by 2.5 eV or more, so the calculated energies in the oxide are given only in sites."], "structures": {"about": "Cartesian positions in Å, both relaxed in r²SCAN. The doped one has the lowest site at the interface, and began from PET-MAD's relaxed structure. Atoms count from 1.", "cell": [[8.0271, 0.0, 0.0], [-4.0135, 6.9517, 0.0], [0.0, 0.0, 63.1254]], "boundary_z": 39.14, "held_atoms": [73, 74, 75, 76, 77, 78, 79, 80, 81, 82, 83, 84, 92, 93, 99, 102, 104, 105, 106, 107, 124, 128, 132, 133, 143], "clean": ["Ge 3.989 6.809 38.329", "Ge 2.090 3.578 38.318", "Ge -1.984 3.490 38.192", "Ge 0.018 6.885 38.303", "Ge 0.041 4.616 37.440", "Ge 4.060 4.595 37.314", "Ge 6.041 1.121 37.573", "Ge 1.992 1.168 37.739", "Ge 0.032 4.603 35.006", "Ge 4.028 4.623 34.913", "Ge 6.031 1.146 35.096", "Ge 2.008 1.149 35.202", "Ge 4.006 2.269 34.249", "Ge 2.009 5.803 34.192", "Ge -1.971 5.813 34.237", "Ge 0.023 2.275 34.252", "Ge 4.017 2.280 31.787", "Ge 2.015 5.793 31.746", "Ge -1.982 5.802 31.778", "Ge 0.021 2.286 31.792", "Ge 4.031 6.937 30.941", "Ge 2.018 3.460 30.967", "Ge 6.032 3.462 30.998", "Ge 0.011 6.940 30.919", "Ge 4.028 6.940 28.489", "Ge 2.018 3.461 28.506", "Ge 6.032 3.463 28.527", "Ge 0.010 6.941 28.473", "Ge 0.008 4.617 27.683", "Ge 4.026 4.619 27.686", "Ge 6.033 1.154 27.678", "Ge 2.015 1.152 27.667", "Ge 0.008 4.620 25.224", "Ge 4.025 4.621 25.227", "Ge 6.031 1.153 25.221", "Ge 2.015 1.151 25.213", "Ge 4.022 2.309 24.398", "Ge 2.015 5.784 24.410", "Ge -1.999 5.783 24.403", "Ge 0.007 2.309 24.393", "Ge 4.021 2.310 21.941", "Ge 2.014 5.785 21.949", "Ge -2.000 5.784 21.945", "Ge 0.006 2.310 21.938", "Ge 4.019 6.944 21.124", "Ge 2.013 3.470 21.123", "Ge 6.025 3.470 21.120", "Ge 0.006 6.944 21.125", "Ge 4.018 6.945 18.666", "Ge 2.012 3.471 18.665", "Ge 6.024 3.471 18.663", "Ge 0.005 6.946 18.667", "Ge 0.003 4.630 17.845", "Ge 4.016 4.630 17.844", "Ge 6.023 1.154 17.846", "Ge 2.010 1.154 17.847", "Ge 0.002 4.631 15.387", "Ge 4.016 4.631 15.387", "Ge 6.023 1.155 15.388", "Ge 2.009 1.155 15.389", "Ge 4.014 2.315 14.568", "Ge 2.008 5.791 14.567", "Ge -2.006 5.791 14.568", "Ge 0.001 2.315 14.569", "Ge 4.014 2.316 12.113", "Ge 2.007 5.792 12.112", "Ge -2.006 5.792 12.112", "Ge 0.001 2.316 12.113", "Ge 4.013 6.951 11.293", "Ge 2.006 3.475 11.294", "Ge 6.019 3.475 11.294", "Ge -0.001 6.951 11.293", "Ge 0.000 0.000 8.849", "Ge 2.007 3.476 8.849", "Ge -2.007 3.476 8.849", "Ge 4.014 0.000 8.849", "Ge 0.000 4.634 8.030", "Ge 4.014 4.634 8.030", "Ge 6.020 1.159 8.030", "Ge 2.007 1.159 8.030", "H 0.000 4.634 6.500", "H 4.014 4.634 6.500", "H 6.020 1.159 6.500", "H 2.007 1.159 6.500", "Ge 0.819 3.302 46.468", "Ge -0.225 0.699 51.177", "Ge 3.051 5.190 41.016", "Ge -2.740 5.657 49.113", "Ge 4.597 0.037 41.580", "Ge 4.655 5.844 46.004", "Ge 6.588 1.130 46.035", "Ge 0.219 2.417 53.758", "Ge 4.401 0.467 53.675", "Ge -0.199 2.610 43.571", "Ge 4.804 0.838 50.462", "Ge 5.526 3.372 41.502", "Ge 3.877 2.659 45.828", "Ge 3.012 3.385 50.022", "Ge 3.092 3.035 55.090", "Ge 2.286 0.831 43.646", "Ge 3.731 4.866 52.711", "Ge -1.474 4.986 54.065", "Ge 0.360 4.909 49.068", "H 1.716 6.843 54.083", "H 3.394 3.187 56.564", "H -2.091 4.352 55.297", "H -0.978 1.735 54.388", "O 2.319 3.895 40.071", "O -2.572 5.091 52.698", "O 0.729 1.682 52.252", "O 3.884 4.625 49.150", "O 1.149 6.408 49.457", "O -0.789 6.742 42.628", "O 0.906 0.185 49.966", "O 1.033 1.671 42.746", "O 4.045 0.384 51.962", "O 5.051 1.705 41.415", "O 0.356 4.739 47.329", "O -0.219 1.980 46.969", "O 1.894 5.946 42.100", "O -1.057 3.610 42.450", "O 4.984 1.532 46.607", "O 1.298 3.554 49.700", "O 4.349 2.134 54.256", "O 3.399 2.016 44.284", "O 6.382 1.605 50.666", "O 2.485 2.900 46.859", "O 1.523 2.299 54.918", "O 4.719 4.168 45.519", "O -2.551 6.874 44.873", "O 3.276 3.492 51.751", "O 3.129 4.636 54.335", "O -0.948 6.601 54.472", "O 4.247 4.433 42.058", "O -2.077 3.918 39.911", "O 6.633 1.586 44.342", "O -1.274 4.900 49.711", "O 3.750 6.506 40.081", "O 3.683 1.842 49.569", "O 0.090 6.415 40.017", "O 0.609 3.620 44.761", "O 3.026 6.309 52.032", "O -0.063 4.128 53.464", "O 2.983 6.380 46.181", "O -2.445 6.084 47.457"], "doped": ["Ge 3.899 6.886 38.318", "Ge 2.024 3.700 38.334", "Ge -2.044 3.562 38.150", "Ge -0.018 6.947 38.299", "Ge -0.030 4.693 37.380", "Ge 4.001 4.675 37.276", "Ge 5.973 1.203 37.494", "Ge 1.920 1.266 37.971", "Ge 0.017 4.653 34.935", "Ge 3.973 4.693 34.861", "Ge 6.016 1.193 35.014", "Sb 2.050 1.165 35.226", "Ge 4.095 2.405 34.077", "Ge 1.970 5.863 34.071", "Ge -2.013 5.723 34.063", "Ge -0.052 2.359 34.112", "Ge 4.025 2.328 31.617", "Ge 2.008 5.828 31.613", "Ge -1.990 5.815 31.606", "Ge 0.018 2.323 31.638", "Ge 4.021 6.969 30.791", "Ge 2.013 3.501 30.812", "Ge 6.033 3.490 30.802", "Ge 0.005 6.974 30.773", "Ge 4.033 6.959 28.328", "Ge 2.028 3.487 28.342", "Ge 6.051 3.476 28.329", "Ge 0.016 6.963 28.315", "Ge 0.021 4.644 27.505", "Ge 4.036 4.640 27.515", "Ge 6.038 1.165 27.498", "Ge 2.019 1.174 27.506", "Ge 0.026 4.637 25.043", "Ge 4.034 4.638 25.049", "Ge 6.044 1.160 25.039", "Ge 2.027 1.165 25.043", "Ge 4.034 2.323 24.223", "Ge 2.027 5.797 24.216", "Ge -1.987 5.797 24.227", "Ge 0.019 2.323 24.217", "Ge 4.034 2.318 21.761", "Ge 2.030 5.792 21.756", "Ge -1.985 5.794 21.764", "Ge 0.022 2.318 21.757", "Ge 4.034 6.953 20.937", "Ge 2.026 3.477 20.935", "Ge 6.039 3.478 20.939", "Ge 0.019 6.953 20.939", "Ge 4.033 6.951 18.477", "Ge 2.026 3.474 18.475", "Ge 6.038 3.476 18.478", "Ge 0.017 6.952 18.478", "Ge 0.016 4.635 17.656", "Ge 4.030 4.635 17.654", "Ge 6.036 1.159 17.657", "Ge 2.023 1.159 17.653", "Ge 0.013 4.634 15.196", "Ge 4.027 4.634 15.195", "Ge 6.033 1.158 15.196", "Ge 2.020 1.158 15.194", "Ge 4.024 2.317 14.374", "Ge 2.017 5.793 14.374", "Ge -1.996 5.793 14.373", "Ge 0.010 2.318 14.374", "Ge 4.021 2.316 11.916", "Ge 2.014 5.792 11.917", "Ge -2.000 5.792 11.916", "Ge 0.007 2.317 11.916", "Ge 4.019 6.952 11.096", "Ge 2.012 3.476 11.096", "Ge 6.025 3.476 11.096", "Ge 0.005 6.952 11.096", "Ge 0.000 0.000 8.650", "Ge 2.007 3.476 8.650", "Ge -2.007 3.476 8.650", "Ge 4.014 0.000 8.650", "Ge 0.000 4.634 7.831", "Ge 4.014 4.634 7.831", "Ge 6.020 1.159 7.831", "Ge 2.007 1.159 7.831", "H 0.000 4.634 6.301", "H 4.014 4.634 6.301", "H 6.020 1.159 6.301", "H 2.007 1.159 6.301", "Ge 0.777 3.307 46.446", "Ge -0.236 0.702 51.171", "Ge 3.005 5.289 41.033", "Ge -2.767 5.663 49.089", "Ge 4.570 0.099 41.568", "Ge 4.615 5.844 45.974", "Ge 6.544 1.134 46.009", "Ge 0.219 2.417 53.758", "Ge 4.401 0.467 53.675", "Ge -0.253 2.628 43.549", "Ge 4.788 0.841 50.458", "Ge 5.474 3.435 41.472", "Ge 3.832 2.654 45.799", "Ge 2.993 3.391 50.019", "Ge 3.092 3.035 55.090", "Ge 2.233 0.835 43.609", "Ge 3.729 4.868 52.710", "Ge -1.474 4.986 54.065", "Ge 0.338 4.912 49.059", "H 1.716 6.843 54.083", "H 3.394 3.187 56.564", "H -2.091 4.352 55.297", "H -0.978 1.735 54.388", "O 2.274 3.999 40.086", "O -2.573 5.089 52.699", "O 0.721 1.683 52.247", "O 3.857 4.629 49.137", "O 1.126 6.412 49.449", "O -0.862 6.770 42.547", "O 0.886 0.189 49.950", "O 0.975 1.685 42.726", "O 4.039 0.385 51.962", "O 4.901 1.797 41.392", "O 0.332 4.741 47.319", "O -0.264 1.986 46.942", "O 1.881 6.058 42.149", "O -1.103 3.626 42.421", "O 4.939 1.527 46.581", "O 1.277 3.560 49.698", "O 4.349 2.134 54.256", "O 3.355 2.008 44.255", "O 6.369 1.605 50.661", "O 2.441 2.893 46.830", "O 1.523 2.299 54.918", "O 4.673 4.165 45.494", "O -2.584 6.857 44.833", "O 3.266 3.498 51.747", "O 3.129 4.636 54.335", "O -0.948 6.601 54.472", "O 4.236 4.540 42.040", "O -2.104 3.963 39.879", "O 6.579 1.604 44.319", "O -1.301 4.906 49.688", "O 3.660 6.604 40.070", "O 3.665 1.847 49.569", "O 0.216 6.417 39.984", "O 0.557 3.635 44.741", "O 3.023 6.310 52.030", "O -0.063 4.128 53.464", "O 2.944 6.385 46.147", "O -2.487 6.087 47.429"]}, "notes_on_the_results": {"warnings": ["At the interface r²SCAN puts Sb 0.29 eV lower in place of O, so the main values aren't those of its lowest site.", "The doped cell has a partly filled band. So its step includes the band bending in Ge by any carriers that balance the dopant's charge, and isn't a change in the band offset."]}, "run_times": ["r²SCAN relaxation in our DFT code, 27 runs (145 atoms): 277 to 869 s each on 16 vCPUs (AMD EPYC).", "search of the dopant's sites with the learned potential PET-MAD (145 atoms): 442 s on 16 vCPUs (Intel Xeon).", "r²SCAN relaxation in our DFT code, 28 runs (145 to 146 atoms): 316 to 1,586 s each on 32 vCPUs (AMD EPYC).", "r²SCAN single point in our DFT code, 20 runs (2 to 145 atoms): 6 to 532 s each on 16 vCPUs (AMD EPYC, Intel Xeon).", "r²SCAN single point in our DFT code, 6 runs (145 atoms): 549 to 1,061 s each on 60 vCPUs (Intel Xeon).", "r²SCAN single point in our DFT code, 6 runs (145 atoms): 215 to 422 s each on 32 vCPUs (AMD EPYC).", "run in our DFT code that needed a larger machine, 2 runs (145 atoms): 1,008 to 1,059 s each on 60 vCPUs (Intel Xeon).", "HSE06 single point in our DFT code, 12 runs (145 atoms): 138 to 450 s each on 32 vCPUs (AMD EPYC).", "HSE06 single point in our DFT code, 2 runs (2 to 9 atoms): 15 to 19 s each on 16 vCPUs (AMD EPYC).", "r²SCAN band edges of a bulk crystal in our DFT code, 2 runs (2 atoms): 4 to 6 s each on 16 vCPUs (AMD EPYC).", "HSE06 single point in our DFT code (145 atoms): 194 s on 60 vCPUs (AMD EPYC).", "HSE06 band edges of a bulk crystal in our DFT code (2 atoms): 6 s on 16 vCPUs (AMD EPYC)."]}